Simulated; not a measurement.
{"fragment": "SiH3CH3", "formula": "SiCH6", "face": "Pt(111)", "about": "Part of a network of reactions for the thermal atomic layer deposition of Pt on itself. The slab was cut from the crystal at rev-vdW-DF2's lattice (a = 3.954 Å), and is 6.8 Å thick, with its lowest 50% of atoms held. In rev-vdW-DF2's tests of this slab with Cl, CO and an adatom, a finer k-mesh than the energies' moved an energy of adsorption by up to 0.02 eV (1.5%), a wider cell (where the site was the same) by 0.03 eV (1.7%), and more held layers by 0.04 eV (2.7%), where the percentages are of those energies' mean size.", "method": "Plane-wave PAW DFT. rev-vdW-DF2 made the structures and vibrations, from starts that learned potentials proposed, and r²SCAN+rVV10, optB88-vdW and RPBE are single points on those structures. optB88-vdW is close kin to rev-vdW-DF2, so their agreement shows little, and RPBE has no dispersion, so it binds large fragments too weakly. A star marks what is adsorbed. Each fragment is alone in its cell on a clean face, where a film that grows is crowded and rough. Energies are electronic, with no zero-point energy unless they say so. The slab is Pt76, with its lowest 38 atoms held, in a cell of 1.29 nm² by 25 Å, with a dipole correction. Its k-mesh is 2×2 shifted for structures and 3×3 shifted for energies, which are extrapolated from a Gaussian smearing of 0.2 eV. Each energy had a search for lower electronic states. rev-vdW-DF2's also tested for a magnet, and the other methods have spin only where it found one. Free molecules and solids were relaxed in rev-vdW-DF2 too, in cells and meshes of their own, and each method has one cutoff for them and the slab. Atoms count as bonded within 1.22 times the sum of their covalent radii plus 0.1 Å, and hollows of different stacking aren't told apart. Wavenumbers are with the slab held still, so by the reduced mass the stretch of a bond to one of its atoms is too low, by up to about half where that atom is much the lighter.", "search": "The learned potential PET-MAD relaxed 40 starts, which were made by bringing the free molecule down onto the face, so a form that lies behind a barrier isn't among them. It then tried 16 changes to the lowest. Another learned potential relaxed 96 more starts. DFT relaxed 5 of the proposed structures.", "known_errors": ["Against 9 binding energies of H, O and small molecules on Ru, Rh and Ir, derived from measurements, the mean absolute error was 0.33 eV (29% of the mean size) in rev-vdW-DF2, 0.49 (43%) in r²SCAN+rVV10, 0.33 (29%) in optB88-vdW and 0.29 (25%) in RPBE. In rev-vdW-DF2, all of them were too strong. RPBE's error is mostly that of NH₃ and two alkanes, which it binds too weakly or not at all. In rev-vdW-DF2, 7 differences between them of over 0.2 eV (0.61 on average) were 25% off, and 100% had the right sign. So rev-vdW-DF2 missed our pass mark (0.2 eV and 25%, with differences under 50% off and 85% right in sign). Trends between faces are barely tested. No measured case had a halogen, a precursor or a large ligand, or was on Mo or a compound.", "A random 75 early fragments were searched again, about three times as hard and from another seed. In rev-vdW-DF2 that found a state over 0.1 eV lower (3% of a mean formation energy) in 6 of them, by at most 0.8 eV. The larger ones among them had had about 50 to 65 starts on PET-MAD, where later ones have 112."], "first_starts_that_became_something_else_on_PET-MAD": {"SiCH3* + 3 H*": 22, "SiHCH3* + 2 H*": 16, "SiH2CH3* + H*": 1}, "outcome": "No minimum was found in which it stays whole. In rev-vdW-DF2 the lowest of its starts relaxed to SiCH3* + 3 H*.", "run_times": ["a search for a fragment's poses with the learned potential PET-MAD (84 atoms): 491 s on 16 vCPUs (AMD EPYC).", "relaxations with a learned potential, and not DFT (84 atoms): 21 s on one shared H100.", "rev-vdW-DF2 relaxation of a slab, 6 runs (76 to 84 atoms): 85 to 1,149 s each on 16 vCPUs (AMD EPYC, Intel Xeon).", "rev-vdW-DF2 single point on a slab, with a search for lower electronic states, 2 runs (76 atoms): 26 to 482 s each on 16 vCPUs (AMD EPYC).", "r²SCAN+rVV10 single point on a slab, with a search for lower electronic states (76 atoms): 201 s on 16 vCPUs (AMD EPYC).", "optB88-vdW single point on a slab, with a search for lower electronic states (76 atoms): 106 s on 16 vCPUs (AMD EPYC).", "RPBE single point on a slab, with a search for lower electronic states (76 atoms): 88 s on 16 vCPUs (Intel Xeon)."]}